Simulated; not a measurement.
{"film": "amorphous In–Ga–Zn oxide (In:Ga:Zn = 2:1:2)", "defect": "one added F", "series": "Added F atoms in amorphous In–Ga–Zn oxide (In:Ga:Zn = 2:1:2), from site to site", "method": "Plane-wave PAW DFT in our DFT code, at the one k-point (¼, ¼, ¼) and at the film's own fixed lattice. r²SCAN found the structures, with the middle of a smooth cutoff at 330 eV in the searches and then at 540 eV. HSE06, DD-PBE0 and HISS are single points at those structures, at 510 eV. DD-PBE0 has 1/ε∞ = 0.265 of exact exchange, by the film's calculated ε∞, and HISS is a double range-separated hybrid. An even number of electrons was relaxed without spin, and then tested for a lower magnetic state in r²SCAN, but not in the hybrids. \"HSE06, relaxed\" is no single point, but has each structure converged again in HSE06. At each charge DFT relaxed starting structures about the site. Where a first round of those gave a form of the wanted sort, with an even number of electrons, a learned potential proposed more. The lowest form of that sort was taken, which needn't be the lowest in the cell. Where hops were searched, it then settled, step by step, into any lower minimum that it reaches with its charge kept, either over less than 0.2 eV or, if that minimum is no hop away, by a way no higher than its lowest hop. The film wasn't annealed about it. Only the ion F⁻ was searched, between the film's atoms or in the place of an O that it pushes out. The first starts lay within about 3.5 Å of the chosen O, and were followed wherever they relaxed to. A formation energy has the Fermi level at the same method's conduction edge, counts F from ½F₂ at rest, and has Kumagai and Oba's correction for a charge's images. The edges are from a 2×2×2 mesh through Γ. Electrons that spread over more than a quarter of the atoms are the band's, and give no value. Atoms' charges and spins, lengths and harmonic wavenumbers are r²SCAN's, the last with all but the defect's own atoms held. A free energy adds the ideal gases, those atoms' modes and an O₂'s spin states, less the chosen O's three modes for each O of the film that those atoms include or replace, and no other change in the film's vibrations or edges. To see whether the glass itself had relaxed, each of r²SCAN's forms was undone and relaxed, which can miss a gain. A form one hop away wasn't, and may include one. It's the end of a hop that was recorded, and others may end lower. In, Ga and Zn count as bonded to O, F or N within 2.65, 2.35 and 2.5 Å, and to Cl within 0.35 more. Two anions are bonded within 2.1 Å, or 2.3 with Cl. A metal's count of O leaves out an added O₂. Its bond to O is broken or made if it passes that length by 0.15 Å on both sides. Coordinates are in Å from the middle of the defect's anions, or from the O that has most of a lone hole, as are a form's distances to the chosen site and to other forms. The film's change leaves out any atom that is added or taken out, with its bonds.", "film's_making": "The film is modelled by 7 cubic, periodic and stoichiometric cells of 161 atoms, with no surface and no hydrogen of their own. A learned potential cooled each from a melt, at 10 K/ps from 1,900 to 700 K, at no pressure. 1 more of this film's cells was dropped for beginning to crystallise. r²SCAN relaxed the cells to zero pressure, though a cube keeps a shear stress of about 1 GPa, and aged them: it put a vacancy (neutral, and +2) or a proton at each O, or a hydride beside each metal atom, relaxed, undid that and relaxed again, and kept any form that was over 0.04 eV lower with no O–O or metal–metal bond. A wider search can still find lower ones. A sputtered or ALD film isn't made so, and its structure may differ.", "known_errors": "At 30 sites of ten such defects in three compositions, r²SCAN's search was repeated with up to twice the starts and other random shakes. Of their 55 forms, 51 kept their energy within 0.05 eV. The other four differed by 0.3 to 0.5 eV (20 to 35% of r²SCAN's mean gap), two each way, so a search can miss a lower form. In cells four times as large, relaxed again in r²SCAN at the lower cutoff and with no new search, 55 formation energies moved by 0.13 eV, and 39 levels by 0.12 (root mean squares; both about 9% of that gap). Those of charged added O, of two holes and of two trapped electrons moved by up to 0.5. At the same structures, 16 r²SCAN levels differed in VASP by 0.04 eV, and 47 formation energies by 0.08 (root mean squares; 3 and 6% of that gap).", "lab_check": "No energy or level of this defect in an amorphous film was compared with a measurement, so those and their trends with composition are unchecked. In crystals, the enthalpies of making ZnF₂ and GaF₃ from their metals' oxides and F₂, with O₂ given off, were compared with measured ones, at 298 K and with r²SCAN's harmonic modes. HSE06's were 2.5% off (0.05 eV for each F; a root mean square), within our bar of 0.2 eV, r²SCAN's and DD-PBE0's 3%, and HISS's 6%. HSE06's gap of amorphous InGaZnO₄ is 21% under measured ones, and DD-PBE0's and HISS's are 8 to 9% over.", "cell": {"atoms": "In28 Ga14 Zn28 O91", "side_Å": 12.69, "film's_density_g/cm³": 6.03}, "site": "cell 7, site 105, an O that was chosen at random, apart from its cell's others", "cell's_gap_eV": {"r²SCAN": 1.11, "HSE06": 2.23, "DD-PBE0": 3.07, "HISS": 3.14, "HSE06, relaxed": 2.27}, "calculated_static_permittivity_in_the_correction": 13.2, "charges": [{"charge": "−1", "starting_structures": "45", "it_is": "a fluoride ion", "its_anions": [{"atom": "F", "its_metals_(and_how_many_O_each_has)": "In at 2.12 Å (5 O), Zn at 2.39 Å (4 O), In at 2.48 Å (4 O)", "Bader_charge_e": -0.81}], "from_the_chosen_site_Å": 3.87, "film's_change": {"furthest_move": "O by 0.62 Å", "move_over_0.5_Å": "1 O, 1 In and 1 Zn", "bonds_broken": "1 In–O", "bonds_made": "1 In–O and 1 Zn–O"}, "atoms_within_3.5_Å_xyz": "F 0.00 0.00 0.00; In -0.17 1.64 1.34; Zn -1.03 -0.91 -1.95; In -0.28 -2.25 1.00; O -0.41 -2.40 -0.98; O 0.90 0.29 2.72; O -2.08 0.77 -1.84; O -2.22 1.01 1.55; Ga -2.75 1.41 -0.18; Zn -0.72 2.29 -1.97; O -1.43 2.81 -0.20; O -1.27 -1.54 2.58; O 1.68 2.57 1.22; O 1.11 2.59 -1.79; Ga 2.28 -0.92 2.41; O 1.71 -2.53 1.67", "its_own_atoms'_wavenumbers_cm⁻¹": [385, 168, 157], "formation_energy_eV": {"r²SCAN": -3.34, "HSE06": -3.29, "DD-PBE0": -3.68, "HISS": -3.91, "HSE06, relaxed": -3.32}, "of_which_the_images'_correction_in_r²SCAN_eV": 0.09, "to_add_for_a_free_energy_eV": {"against": "1 bar of F₂", "100 °C": 0.3}}], "note_on_the_runs": "A run of rough relaxations has up to four, with the time of all and the steps of the longest.", "run_times": ["rough r²SCAN relaxations of a search, in our DFT code, 13 runs (161 to 162 atoms): 145 to 1,617 s each on 4 vCPUs (AMD EPYC, Intel Xeon).", "relaxations with a learned potential, and not DFT (162 atoms): 5 s on one shared H100.", "r²SCAN relaxation and single point, in our DFT code, 2 runs (161 to 162 atoms): 163 to 682 s each on 8 vCPUs (AMD EPYC, Intel Xeon).", "single points in HSE06, DD-PBE0, HISS, with the search for lower states, in our DFT code (162 atoms): 51 s on one H100.", "HSE06 relaxation and single point, in our DFT code (162 atoms): 30 s on one H100.", "r²SCAN force constants by finite differences, in our DFT code, 2 runs (161 to 162 atoms): 175 to 389 s each on 8 vCPUs (AMD EPYC, Intel Xeon).", "the molecule F₂ in each method, with its modes, in our DFT code (2 atoms): 199 s on 8 vCPUs (AMD EPYC).", "rough r²SCAN relaxations of a search, in our DFT code (161 atoms): 15 s on one H100.", "r²SCAN relaxation and single point, in our DFT code (161 atoms): 20 s on one H200.", "single points in HSE06, DD-PBE0, HISS, with the search for lower states, in our DFT code (161 atoms): 41 s on one H200.", "HSE06 relaxation and single point, in our DFT code (161 atoms): 20 s on one H200.", "single points in r²SCAN, HSE06, DD-PBE0, HISS, with the search for lower states, in our DFT code (161 atoms): 128 s on one H200.", "single points in HSE06, with the search for lower states, in our DFT code (161 atoms): 36 s on one H200."]}